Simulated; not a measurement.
{"material": "amorphous Sb₃₆As₁₄Se₅₀", "family": "infrared chalcogenide glasses", "design": {"base": "Se", "second": "Sb", "second_percent": 36, "third": "As", "third_percent": 14, "fourth": null, "fourth_percent": 0}, "nominal_atomic_percent": {"As": 14.0, "Sb": 36.0, "Se": 50.0}, "method": "One cell of this glass, which learned potentials quenched from the melt and DFT then relaxed. One cell's values scatter about the glass's. The melts were cooled under a load, which was chosen to bring six trial glasses near their measured densities. So fast a quench leaves more disorder than a real glass has, and the composition may really crystallise or unmix. VASP then calculated the cells in r²SCAN+rVV10 at one k-point, without spin. A cell counts as relaxed if no force is over 0.15 eV/Å. A learned potential proposes how the ions follow a strain or a field, and directions in which it slides are pinned. That can leave one cell's modulus a fifth too high. The moduli are Voigt's averages, an upper bound. Neighbours are counted within 0.4 Å of the sum of their covalent radii but not across four-membered rings, and their means are over the atoms. The mean bond length averages each kind of bond's median. The formation energy is from the elements' crystals and molecules, whose runs had their own cutoff and k-meshes, with no correction. The electrons' responses are plain r²SCAN's. The spectrum is of independent electrons on a finer mesh, with the empty bands raised by HSE06's shift. Tauc's line is fitted where α is 100,000 to 400,000 per cm. The index is at 1550 nm, from that spectrum alone. The index leaves out the defects' absorption, below the Tauc gap or under 0.25 eV in r²SCAN. A nearly gapless cell's index can be a fifth from the others'.", "check_against_measurements": {"summary": "Against measurements on chalcogenide films and glasses, this method's mean error, and its root-mean-square error in a change, were: density 3% low and 4% (32 cases, and 1 with no value); Young's modulus 14% low and 20% (32 cases); index 7% high and 11% (18 cases); dielectric constant κ 4% high and 24% (8 cases, and 2 with no value); Tauc gap 22% low and 29% (27 cases). Over amorphous materials of all sorts, they were 1% high and 2% for 50 bond lengths, and 1% high and 13% for 53 coordination numbers. Between like materials the Tauc gap did no better than predicting no change. There were too few cases to judge dielectric constant κ. No formation energy or thermal conductivity was compared.", "properties": {"density": {"bar": "met", "least_change_taken_as_resolved": "10%"}, "Young's modulus": {"bar": "missed, with an error in a change of 20%, against a bar of 13% and 44% for predicting no change", "least_change_taken_as_resolved": "22%"}, "refractive index": {"bar": "missed, with an error in a change of 11%, against a bar of 3.5% and 22% for predicting no change", "least_change_taken_as_resolved": "13%"}, "mean bond length": {"bar": "missed, with an error in a change of 2.7% among films, against a bar of 2% and 22% for predicting no change", "least_change_taken_as_resolved": "4%"}, "mean coordination number": {"bar": "missed, with an error in a change of 13% (15% among films), against a bar of 10% and 69% for predicting no change", "least_change_taken_as_resolved": "17%"}}, "failed": {"Tauc gap, between like materials": "an error in a change of 29%, against a bar of 9% and 24% for predicting no change"}}, "atoms_in_the_cell": {"As": 14, "Sb": 36, "Se": 50}, "density_g_per_cm3": 5.243, "youngs_modulus_gpa": 23.355, "mean_coordination": 2.72, "mean_bond_length_angstrom": 2.645, "formation_energy_ev_per_atom": -0.118, "bulk_modulus_gpa": 17.062, "shear_modulus_gpa": 9.181, "failures": [], "structure_from_the_learned_potential": {"cubic_cell_side_angstrom": 14.352, "positions_angstrom": {"As": [[12.032, 4.043, 7.503], [5.41, 5.256, 6.778], [4.743, 6.806, 8.547], [6.992, 0.544, 14.239], [7.429, 6.497, 6.026], [13.626, 0.581, 1.017], [4.634, 8.905, 7.353], [8.428, 13.007, 13.475], [9.048, 1.397, 0.968], [6.175, 8.582, 5.408], [8.875, 4.344, 11.317], [13.799, 6.723, 7.413], [7.262, 5.269, 3.84], [2.713, 9.354, 13.414]], "Sb": [[11.533, 7.964, 6.73], [9.963, 13.443, 2.037], [9.878, 13.736, 10.113], [1.799, 0.508, 1.99], [1.832, 11.792, 4.306], [2.637, 11.812, 0.061], [11.178, 6.749, 2.041], [2.879, 3.926, 0.376], [11.171, 3.59, 12.667], [11.947, 10.357, 0.909], [9.927, 6.156, 8.424], [4.749, 8.097, 0.427], [13.971, 8.69, 4.07], [10.767, 1.661, 7.145], [7.068, 1.656, 7.089], [11.121, 11.94, 6.828], [5.821, 10.565, 9.187], [0.45, 1.755, 8.459], [6.385, 11.573, 0.669], [9.582, 3.474, 3.717], [13.901, 4.593, 5.691], [13.904, 11.41, 10.059], [4.814, 4.083, 3.914], [2.565, 8.423, 10.946], [7.07, 11.976, 4.354], [13.46, 4.757, 9.628], [12.524, 14.055, 3.267], [0.969, 7.633, 0.12], [3.616, 0.083, 6.635], [1.483, 8.521, 7.233], [10.784, 9.325, 11.934], [13.386, 3.236, 1.784], [7.114, 4.86, 0.068], [3.177, 13.524, 10.609], [6.911, 6.866, 10.841], [0.415, 1.702, 12.455]], "Se": [[14.272, 10.904, 5.85], [1.573, 13.742, 8.203], [1.636, 3.243, 6.698], [9.126, 13.639, 4.491], [6.028, 13.839, 1.858], [2.962, 6.873, 1.836], [2.863, 1.495, 13.691], [7.098, 3.097, 12.24], [5.9, 9.176, 11.477], [0.926, 12.87, 11.884], [11.172, 9.368, 3.169], [10.721, 5.727, 4.44], [5.737, 1.805, 4.698], [9.122, 1.805, 9.311], [1.786, 6.274, 12.258], [7.17, 6.895, 2.156], [5.032, 5.881, 13.198], [2.19, 7.983, 4.817], [3.903, 11.965, 5.912], [7.597, 12.932, 11.266], [12.051, 2.032, 4.343], [0.026, 8.887, 10.611], [11.666, 9.936, 8.474], [13.715, 6.31, 2.426], [5.282, 3.167, 1.464], [12.42, 8.245, 13.732], [12.422, 2.353, 10.73], [9.401, 10.022, 13.974], [11.547, 6.244, 10.531], [8.813, 6.436, 12.735], [7.906, 10.122, 6.085], [4.136, 10.749, 1.979], [10.44, 1.122, 13.35], [1.122, 14.301, 4.588], [0.276, 10.053, 1.95], [14.297, 4.043, 13.739], [7.902, 10.429, 2.488], [8.913, 3.571, 6.321], [8.479, 8.217, 9.243], [4.561, 12.603, 12.9], [1.953, 2.489, 10.477], [1.886, 3.019, 2.741], [10.822, 4.067, 1.178], [8.871, 12.568, 8.026], [3.273, 11.13, 9.546], [12.367, 13.796, 8.142], [2.42, 6.301, 8.516], [5.939, 3.616, 8.428], [5.446, 14.148, 8.458], [11.979, 11.672, 11.837]]}}, "structure_relaxed_by_dft": {"cubic_cell_side_angstrom": 14.376, "positions_angstrom": {"As": [[12.132, 4.086, 7.574], [5.425, 5.247, 6.854], [4.739, 6.72, 8.703], [6.885, 0.697, 0.076], [7.398, 6.559, 6.058], [13.672, 0.5, 0.956], [4.677, 8.861, 7.552], [8.343, 13.294, 13.459], [9.077, 1.317, 1.122], [6.093, 8.634, 5.509], [9.12, 4.299, 11.428], [13.913, 6.748, 7.309], [7.127, 5.32, 3.897], [2.689, 9.244, 13.42]], "Sb": [[11.595, 7.918, 6.722], [9.906, 13.404, 2.257], [10.127, 13.823, 10.102], [1.794, 0.724, 1.969], [1.71, 12.066, 4.104], [2.604, 11.752, 14.347], [11.198, 6.808, 1.915], [3.015, 4.138, 0.322], [11.339, 3.068, 12.695], [11.954, 10.396, 0.818], [10.007, 6.167, 8.448], [4.802, 8.132, 0.337], [14.077, 8.72, 4.079], [10.785, 1.763, 7.074], [6.978, 1.599, 7.037], [11.009, 11.859, 6.887], [5.92, 10.539, 9.35], [0.373, 1.713, 8.507], [6.389, 11.623, 0.873], [9.551, 3.595, 3.664], [13.981, 4.494, 5.698], [14.007, 11.324, 10.013], [4.619, 4.246, 4.022], [2.585, 8.224, 10.97], [7.047, 12.12, 4.664], [13.698, 5.13, 9.52], [12.52, 14.232, 3.257], [0.997, 7.525, 0.254], [3.491, 0.099, 6.592], [1.636, 8.635, 7.259], [10.832, 9.323, 11.928], [13.262, 3.317, 1.576], [7.173, 4.94, 0.168], [3.247, 13.514, 10.666], [7.077, 6.895, 10.882], [0.424, 1.616, 12.401]], "Se": [[14.192, 11.007, 5.541], [1.555, 13.724, 8.258], [1.657, 3.2, 6.775], [9.163, 13.774, 4.715], [6.007, 13.908, 2.027], [3.12, 6.858, 1.885], [2.869, 1.682, 13.707], [7.368, 3.071, 12.315], [6.017, 9.138, 11.629], [0.969, 12.841, 11.858], [11.225, 9.293, 3.065], [10.546, 5.912, 4.313], [5.535, 1.916, 4.757], [9.197, 1.796, 9.198], [1.843, 6.077, 12.234], [7.108, 6.947, 2.168], [5.112, 5.85, 13.176], [2.262, 8.092, 4.826], [3.708, 11.995, 5.778], [7.555, 13.334, 11.29], [12.035, 2.286, 4.19], [0.066, 8.807, 10.656], [11.775, 9.838, 8.471], [13.676, 6.088, 2.436], [5.198, 3.283, 1.596], [12.517, 8.285, 13.731], [12.454, 1.784, 10.721], [9.498, 10.141, 13.971], [11.66, 6.3, 10.531], [8.974, 6.372, 12.843], [7.806, 10.149, 6.309], [4.191, 10.695, 1.916], [10.363, 0.634, 13.553], [1.058, 0.174, 4.594], [0.409, 9.821, 1.832], [13.839, 4.031, 13.32], [7.786, 10.523, 2.811], [8.979, 3.58, 6.23], [8.64, 8.301, 9.335], [4.592, 12.604, 12.966], [1.913, 2.497, 10.441], [1.598, 3.309, 2.577], [10.68, 4.16, 0.805], [8.906, 12.329, 8.349], [3.375, 11.101, 9.649], [12.29, 13.685, 8.221], [2.386, 6.318, 8.383], [6.068, 3.618, 8.468], [5.472, 14.058, 8.261], [12.054, 11.667, 11.754]]}}, "run_times": ["melt and quench on a learned NEP in LAMMPS, and an anneal on PET-MAD-S 1.6, 6 runs (100 atoms): 778 to 1,919 s each on 4 vCPUs (AMD EPYC).", "r²SCAN+rVV10 relaxation in VASP, 6 runs (100 atoms): 791 to 2,071 s each on 16 vCPUs (AMD EPYC, Intel Xeon).", "r²SCAN response to a field in VASP, 4 runs (100 atoms): 1,607 to 2,689 s each on 16 vCPUs (AMD EPYC, Intel Xeon).", "r²SCAN+rVV10 force constants in VASP, 4 runs (100 atoms): 552 to 750 s each on 16 vCPUs (AMD EPYC).", "r²SCAN+rVV10 elastic constants in VASP, 6 runs (100 atoms): 671 to 828 s each on 16 vCPUs (AMD EPYC, Intel Xeon).", "HSE06 levels in VASP, 4 runs (100 atoms): 186 to 488 s each on 16 vCPUs (AMD EPYC, Intel Xeon).", "r²SCAN optical spectrum in VASP, 4 runs (100 atoms): 335 to 678 s each on 16 vCPUs (AMD EPYC, Intel Xeon)."]}